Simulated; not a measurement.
{"property": "capture of carriers at a defect's level", "host": "monoclinic HfO₂", "formula": "HfO2", "space_group": "P2_1/c", "defect": "N on a site of O next to Ta on a site of Hf", "symbol": "N_O–Ta_Hf", "level": "(+3/+2)", "method": "Every value is calculated by DFT, and not measured, in our plane-wave PAW DFT code. Each is under its method's name: the screened hybrid HSE06; DD-r²SCAN, which is r²SCAN with a share of 1/ε∞ = 0.22 of unscreened exact exchange; the middle-range hybrid HISS; or plain r²SCAN, whose gap is too narrow. The cell has 144 sites, on r²SCAN's lattice, with one mean-value k-point and smooth cutoffs centred on 510 eV (HSE06 and HISS) and 540 eV (DD-r²SCAN and r²SCAN). Each charge's start came from a search of many sites, shapes and spins in r²SCAN and HSE06, on an earlier build. HSE06 relaxed those starts. To find two states that a downhill path joins, one charge's structure is then given the other charge and relaxed. Each method relaxed both states at those spins, and followed each along the line through the minima, with closed shells kept unpolarised. Lower electronic states were searched for at both minima's structures, and not at the other points. The points take a looser SCF tolerance than the default, which moved a test's energy by under 0.2 meV. Where the carrier leaves its orbital on the defect, the difference of the two curves is extended as a straight line. Levels have Kumagai and Oba's correction (Phys. Rev. B 89, 195205), and count from that method's own band edges. The ions beyond the cell are added, as a second vibration that a point charge displaces, to the relaxation energies, Huang–Rhys factors, light, barriers and cross-sections. Cross-sections follow Alkauskas, Yan and Van de Walle (Phys. Rev. B 90, 075202), on each method's anharmonic curves. All take HSE06's electron–phonon coupling with the bands within 26 meV of the edge, uncorrected for the cell's charge, and a point charge's Sommerfeld factor at HSE06's harmonic mean mass. That analysis is by our own code. There is no spin–orbit coupling, dispersion term, vibrational entropy or narrowing of the gap by vibrations.", "lab_check": {"result": "This kind missed most of the marks that were set before it was compared with measurements. Only its levels passed. The figures are HSE06's, mostly for Si, Ge and GaN, and no gate oxide or silicon nitride was checked.", "levels": "Passed in HSE06 and DD-r²SCAN, and missed in the other two. 55 of 57 were found, and missed by 0.13 eV on average (10% of the gap), and by up to 0.67. DD-r²SCAN's missed by 0.13, HISS's by 0.18 and r²SCAN's by 0.28. Differences within a host missed by 0.14 eV, which is 90% of their mean size, though those over 0.2 eV had the right sign in 93% of pairs. The only three in oxides (Ga₂O₃ and ZnO) were all about 0.4 eV too shallow (34 to 71% of their depth). HSE06's gaps of GaN and AlN are 8% too narrow, and the other hybrids' 5 to 16% too wide. Oxides' gaps may be further off.", "relaxation_energies": "Missed. 20 were too large by 0.17 eV on average (53% of the measured mean), as an offset and not a factor, and the other hybrids' were larger still. In GaN about 0.07 eV of that comes from how the measured ones are defined. Changes within a host were good to 28%, and those over 0.1 eV had the right sign in 96% of pairs. Ten phonon energies were 37% too low, largely as they leave out the ions beyond the cell.", "light": "Missed. All 16 energies were too low, by 0.45 eV on average (17%; DD-r²SCAN's missed by 12% and HISS's by 11%) and by up to 1.3 in ZnO, though changes over 0.2 eV within a host all had the right sign. Ten widths in GaN were within 11% on average, but their order was unreliable.", "cross_sections": "Missed badly. 30 of 44 got a value. The 16 that release under three times their relaxation energy were off by a median factor of 10, and by up to 10⁵. The other 14 were off by a median factor of about 6,000, and by up to 10¹⁰ or more, nearly all too low, as were all 7 at attractive centres.", "barriers": "Missed. The cross-sections' own had a value for only 11, which missed by 0.02 eV on average, or as much as their size. Of the 16 classical barriers on the curves, 8 were under 0.1 eV, and the rest were 0.12 to 2.3 eV. So a high barrier or a small cross-section here doesn't show that the real capture is slow."}, "known_error": "A random sample, of 69 levels of 25 defects, was repeated in HSE06 in a cell about twice as large, at one k-point. In gaps over 2 eV the levels moved by 0.3% of the gap on average, the relaxation energies by 1.5% of their mean and the barriers by 5% of theirs. In narrower gaps those were 1.3%, 7% and 27%, the last mostly in a few cases. Cross-sections typically moved under twofold, but at worst by over 10⁵ (in Ge). By the later, fuller set of those repeats, about one in nine distances between the minima, and one in seven Huang–Rhys factors, moved by 10% or more. Searching 26 crossings in all coordinates changed their barriers by about 20% of their mean, and lowered 5 by over 0.1 eV. In a small cell, VASP's HSE06 repeated 172 sums of the two relaxation energies to 0.3% of their mean in the wider gaps, and to 0.5% in the narrower. In one more it ended in another electronic state, and was 55% higher. A barrier that rests on an extended curve is rough. Searching 61 defects again, with three times the random moves, found a lower state at 7 of their 183 stable charges (4%).", "definitions": "Q is the mass-weighted distance along the straight line from the higher charge's minimum (x = 0) to the lower's (x = 1). A charge's relaxation energy is its energy at the other's structure above its own minimum. Its phonon energy is from the cell's curvature along Q about that minimum, and its Huang–Rhys factor counts the phonons in its relaxation. A barrier on the curves is the least classical energy at which the two states meet, with the carrier at its band's edge. Tunnelling or a crossing off the line can make a real activation energy far lower, and a repulsive centre's field adds to it. Marcus's is (released − λ)²/4λ, for the mean relaxation energy λ, where the two are within twofold. A capture is inverted if it releases more than the final charge's relaxation energy. Light's energies are vertical ones, between the level and that band's edge. They're given where they lie in the gap and both charges keep the carrier on the defect, and don't show that it glows. A width is at half height, for a Gaussian. It takes one vibration along the line for all those in the cell, and so is narrower than they would give wherever soft and stiff ones both take part. A cross-section is for direct capture by many phonons alone, into one final structure, and is the coefficient over √(3kT/m), with the density-of-states mass. It leaves out capture through excited or hydrogen-like states, other vibrations, Auger capture and light, so a real one can be far larger. The carrier is taken to be in its band, though many oxides trap holes by themselves. A host's atom between the sites, with an empty site beside it, has sometimes just swung aside by about 1 Å, with its bonds whole. A small v is a vacancy.", "notes_with_values_in_HSE06_unless_they_name_another_method": ["In this host HSE06 traps a hole with no defect, about 0.11 eV from its band's edge. So a defect binds one only by as much as its level is deeper than that.", "Some of these results are doubtful; see the notes after them."], "band_gap_eV": {"HSE06": 5.72, "DD-r²SCAN": 6.58, "HISS": 6.58, "r²SCAN": 4.59}, "level_above_valence_band_eV": {"HSE06": 1.78, "DD-r²SCAN": 2.28, "HISS": 2.38, "r²SCAN": 1.01}, "distance_between_the_minima_u½Å": {"HSE06": 2.91, "DD-r²SCAN": 2.95, "HISS": 2.95, "r²SCAN": 2.84}, "longest_move_of_an_atom_Å": {"HSE06": 0.15, "DD-r²SCAN": 0.15, "HISS": 0.15, "r²SCAN": 0.14}, "part_of_each_relaxation_energy_from_ions_beyond_the_cell_eV": 0.28, "states": [{"charge": 3, "net_spin_μB": 1, "structure_in_HSE06": "One N lies 0.80 Å from a 3-fold site of O, with 1 O at 1.37 Å, 1 Hf at 2.17 Å and 1 Ta at 2.18 Å. One Ta lies on a 7-fold site of Hf, with 6 O at 1.95 to 2.17 Å and 1 N at 2.18 Å. Those two atoms are 2.18 Å apart.", "relaxation_energy_eV": {"HSE06": 1.3, "DD-r²SCAN": 1.36, "HISS": 1.41, "r²SCAN": 1.17}, "phonon_energy_meV": {"HSE06": 32, "DD-r²SCAN": 33, "HISS": 33, "r²SCAN": 32}, "Huang_Rhys_factor": {"HSE06": 35.0, "DD-r²SCAN": 36.0, "HISS": 37.0, "r²SCAN": 32.0}}, {"charge": 2, "net_spin_μB": 0, "structure_in_HSE06": "One N lies 0.70 Å from a 3-fold site of O, with 1 O at 1.50 Å, 1 Ta at 2.02 Å and 2 Hf at 2.10 to 2.89 Å. One Ta lies on a 7-fold site of Hf, with 6 O at 1.97 to 2.23 Å and 1 N at 2.02 Å. Those two atoms are 2.02 Å apart.", "relaxation_energy_eV": {"HSE06": 1.29, "DD-r²SCAN": 1.33, "HISS": 1.38, "r²SCAN": 1.21}, "phonon_energy_meV": {"HSE06": 32, "DD-r²SCAN": 32, "HISS": 33, "r²SCAN": 31}, "Huang_Rhys_factor": {"HSE06": 35.0, "DD-r²SCAN": 36.0, "HISS": 37.0, "r²SCAN": 33.0}}], "electron_capture": {"reaction": "N_O–Ta_Hf(+3) + e⁻ → N_O–Ta_Hf(+2)", "centre": "attractive", "energy_released_eV": {"HSE06": 3.94, "DD-r²SCAN": 4.3, "HISS": 4.19, "r²SCAN": 3.58}, "Marcus's_barrier_eV": {"HSE06": 1.35, "DD-r²SCAN": 1.62, "HISS": 1.4, "r²SCAN": 1.19}, "emitted_light_eV": {"HSE06": 2.65, "DD-r²SCAN": 2.97, "HISS": 2.81, "r²SCAN": 2.37}, "its_width_at_0_K_eV": {"HSE06": 0.55, "DD-r²SCAN": 0.55, "HISS": 0.56, "r²SCAN": 0.53}, "absorbed_light_that_frees_the_carrier_eV": {"HSE06": 5.25, "DD-r²SCAN": 5.66, "HISS": 5.6}, "doubts_on_the_cross_section": "In HSE06 the capture releases over three times its relaxation energy, where one vibration gives far too little, and other routes usually take over. An attractive centre often captures much faster through its hydrogen-like states.", "direct_multiphonon_cross_section_at_300_K_cm²": {"HSE06": "under 1e-24", "DD-r²SCAN": "under 1e-24", "HISS": "under 1e-24", "r²SCAN": "under 1e-24"}, "in_HSE06": {"coupling_eV_per_u½Å": 0.0073, "coupling_taken_at": "N_O–Ta_Hf(+2)", "Sommerfeld_factor_at_300_K": 31.0}}, "hole_capture": {"reaction": "N_O–Ta_Hf(+2) + h⁺ → N_O–Ta_Hf(+3)", "centre": "repulsive", "energy_released_eV": {"HSE06": 1.78, "DD-r²SCAN": 2.28, "HISS": 2.38, "r²SCAN": 1.01}, "barrier_on_the_curves_eV": {"HSE06": 0.05, "r²SCAN": 0.01}, "Marcus's_barrier_eV": {"HSE06": 0.04, "DD-r²SCAN": 0.16, "HISS": 0.18, "r²SCAN": 0.01}, "emitted_light_eV": {"HSE06": 0.47, "DD-r²SCAN": 0.92, "HISS": 0.97}, "its_width_at_0_K_eV": {"DD-r²SCAN": 0.56, "HISS": 0.58}, "absorbed_light_that_frees_the_carrier_eV": {"HSE06": 3.07, "DD-r²SCAN": 3.61, "HISS": 3.76, "r²SCAN": 2.22}, "doubts_on_the_cross_section": "A point charge overstates the repulsion of so heavy or weakly screened a carrier.", "direct_multiphonon_cross_section_at_300_K_cm²": {"HSE06": 2.9e-20, "DD-r²SCAN": 1.3e-21, "HISS": 1.1e-21, "r²SCAN": 6.9e-20}, "its_range_among_the_hybrids_in_decades": 1.4, "in_HSE06": {"coupling_eV_per_u½Å": 0.021, "coupling_taken_at": "N_O–Ta_Hf(+3)", "Sommerfeld_factor_at_300_K": 6.9e-06, "coefficient_at_300_K_cm³_per_s": 1.9e-13, "cross_section_cm²": {"150 K": 5.7e-22, "450 K": 1.9e-19}, "its_activation_energy_near_300_K_eV": 0.13}}, "agreement_between_methods": {"the_level_lies": {"in the gap's lower half": "HSE06, DD-r²SCAN, HISS and r²SCAN"}, "the_lower_barrier_on_the_curves_is": {"the hole's": "HSE06, DD-r²SCAN, HISS and r²SCAN"}, "the_electron's_capture_is": {"inverted": "HSE06, DD-r²SCAN, HISS and r²SCAN"}, "the_hole's_capture_is": {"inverted": "HSE06, DD-r²SCAN and HISS", "not inverted": "r²SCAN"}, "range_of_λ_among_the_hybrids_as_percent_of_its_mean": 7}, "atoms_in_HSE06": {"orbital_that_takes_the_carrier": "By Löwdin's projections at x = 0.5 and one k-point, which can make like atoms differ, it has 62% on N1 (mostly p), 9% on O1 (mostly p) and 5% on Ta1 (mostly d), and 1% on the half of the atoms that is furthest from the defect.", "bonds_and_near_distances_that_change_most_Å_from_+3_to_+2": ["N1–Ta1 2.182 → 2.022", "Hf2–N1 3.019 → 2.887", "O1–N1 1.374 → 1.497", "O3–Ta1 2.020 → 2.134", "Hf1–O1 2.288 → 2.207", "Hf1–N1 2.171 → 2.103"], "columns": "atom | place at x = 0, in Å from the defect's middle | move to x = 1, in Å | moments at x = 0 and 1, in μB | Bader charges likewise", "nearest_atoms": ["N1 | -0.89 -0.60 0.21 | -0.03 0.04 -0.10 | 0.67 0.00 | -0.51 -0.94", "Ta1 | 0.89 0.60 -0.21 | -0.13 -0.06 0.02 | 0.01 0.00 | 3.07 3.04", "O1 | -1.07 -0.95 1.52 | -0.02 -0.04 0.01 | 0.14 0.00 | -0.89 -0.97", "O2 | -0.37 1.96 0.40 | 0.02 0.12 -0.02 | 0.04 0.00 | -1.29 -1.31", "O3 | 2.29 1.63 -1.24 | -0.03 -0.01 -0.01 | 0.00 0.00 | -1.37 -1.39", "O4 | 1.47 -0.87 1.06 | 0.00 -0.04 0.02 | 0.01 0.00 | -1.35 -1.36", "O5 | -0.02 1.05 -1.98 | -0.01 -0.02 -0.01 | 0.00 0.00 | -1.34 -1.34", "O6 | 1.89 1.56 1.30 | -0.04 -0.04 0.00 | 0.00 0.00 | -1.36 -1.37", "Hf1 | -2.29 -2.25 0.09 | 0.05 0.06 -0.01 | 0.02 0.00 | 2.72 2.71", "O8 | -0.48 -3.15 0.43 | 0.00 -0.08 0.03 | 0.03 0.00 | -1.35 -1.36", "Hf2 | -1.78 0.15 -2.58 | -0.01 -0.01 0.03 | 0.01 0.00 | 2.77 2.76"]}, "curves_in_HSE06": {"columns": "x | Q in u½Å | the cell's energy in eV above its own minimum, of N_O–Ta_Hf(+3) | of N_O–Ta_Hf(+2). Brackets mark a point that the curve leaves out, as one charge's electrons are changing their state there or before it, and a dash one that wasn't obtained.", "points": ["-1.52 | -4.41 | 2.610 | 6.191", "-1.12 | -3.27 | 1.408 | 4.452", "-0.74 | -2.17 | 0.607 | 3.024", "-0.37 | -1.06 | 0.144 | 1.866", "0.00 | 0.00 | 0.000 | 1.008", "0.25 | 0.73 | 0.065 | 0.570", "0.50 | 1.46 | 0.259 | 0.255", "0.75 | 2.18 | 0.579 | 0.064", "1.00 | 2.91 | 1.019 | 0.000", "1.37 | 3.99 | 1.873 | 0.144", "1.75 | 5.10 | (2.736) | 0.606", "2.14 | 6.23 | – | 1.406", "2.54 | 7.39 | – | 2.605"]}, "host_crystal": {"primitive_cell_Å": ["5.1136 0.0000 -0.0068", "0.0000 5.1816 0.0000", "-0.8647 0.0000 5.2237"], "supercell_matrix": [[-1, 2, -1], [1, 2, 1], [2, -1, -1]], "nearest_image_Å": 12.4, "means_over_directions_in_r²SCAN": {"optical_permittivity": 4.55, "static_permittivity": 17.6, "mean_longitudinal_optical_phonon_meV": 83}, "masses_of_one_band_and_valley_in_HSE06": {"electron": {"density_of_states": 1.6, "harmonic_mean": 1.3}, "hole": {"density_of_states": 3.1, "harmonic_mean": 2.7}}}, "notes_on_the_results": {"notes_with_values_in_HSE06_unless_they_name_another_method": ["This N_O–Ta_Hf(+2) lies 0.26 eV above the lowest that was found at that charge, and so is metastable. The level between the two charges' lowest states is at 1.52 eV from the valence band's edge.", "In the search for starts this pair at +3 lay above its separated parts at every Fermi level, so there it isn't bound, and would last only while they can't move."]}, "run_times": ["HSE06 relaxation and search for lower electronic states in our DFT code, 4 runs (144 atoms): 31 to 41 s each on one H100.", "HSE06 in our DFT code: both charges' relaxations, the points of both curves, and the searches for lower electronic states (144 atoms): 218 s on one H100.", "HSE06 relaxation of the perfect supercell, and band edges in the primitive cell, in our DFT code (144 atoms): 19 s on one H200.", "HSE06 electron–phonon couplings with the band edges in our DFT code (144 atoms): 200 s on one H100.", "DD-r²SCAN in our DFT code: both charges' relaxations, the points of both curves, and the searches for lower electronic states (144 atoms): 300 s on one H100.", "DD-r²SCAN relaxation of the perfect supercell, and band edges in the primitive cell, in our DFT code (144 atoms): 17 s on one H200.", "HISS in our DFT code: both charges' relaxations, the points of both curves, and the searches for lower electronic states (144 atoms): 304 s on one H100.", "HISS relaxation of the perfect supercell, and band edges in the primitive cell, in our DFT code (144 atoms): 49 s on one H200.", "r²SCAN in our DFT code: both charges' relaxations, the points of both curves, and the searches for lower electronic states (144 atoms): 1,369 s on 32 vCPUs (AMD EPYC 9755).", "r²SCAN relaxation of the perfect supercell, and band edges in the primitive cell, in our DFT code (144 atoms): 20 s on 32 vCPUs (AMD EPYC)."]}